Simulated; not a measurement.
{"film": "amorphous In–Ga–Zn oxide (In:Ga:Zn = 3:2:1)", "defect": "an oxygen vacancy", "method": "Plane-wave PAW DFT in VASP 6.6.1, with the potentials In_d, Ga_d_GW, Zn, O and H, at 450 eV, in a periodic amorphous cell of about 72 metal atoms, made self-consistent at the one k-point (¼, ¼, ¼). Each run begins with a rough one in PBEsol, which in a charged cell gives a BRMIX warning, as it starts from neutral atoms. Every run is a single point at a structure that r²SCAN relaxed in our DFT code, in a cell that a learned potential had quenched. A defect's structure is a minimum from a search about one site. It needn't be the lowest there, nor its charge the stable one. The cell has one defect for about 100 O, and a uniform background cancels any charge. Its O are matched to the perfect film's by the least movement, which also names any vacant site, and a distance from the defect is from the nearest of that site and its H. r²SCAN and LAK are meta-GGAs, and HSE06 is a screened hybrid. A quadrupole coupling, as NMR sees it, is C_Q = eQV_zz/h, where V_zz is the largest principal value in size of the electric field gradient at the nucleus, with the atoms at rest and no spin. η is that tensor's asymmetry, from 0 to 1, and near 1 the sign of C_Q means little. Q is 2.85783 for ²H, −25.58 for ¹⁷O, 772 for ¹¹⁵In, 107 for ⁷¹Ga and 122 for ⁶⁷Zn, in mb (Pyykkö, Mol. Phys. 116, 1328, 2018), the last good to 8%. The cores are frozen, so their polarisation is left out. The atoms described are any H, any hydroxyl's O, the nearest metal to any H on metal and, where electrons are trapped, the nearby metal or pair of metals whose spheres gain most s electrons in r²SCAN. Beside an H, those must also match the metals that hold the electrons in our DFT code. If that leaves no O or no metal, the most changed one is added, which is that within 4 Å whose 1s level the defect moves most, up or down. In, Ga and Zn count as bonded to O within 2.65, 2.35 and 2.5 Å, and to H within 2.45, 2.2 and 2.25, and H to O within 1.3.", "film's_making": "The film is modelled by 8 cubic, periodic and stoichiometric cells of 174 atoms, with no surface and no hydrogen of their own. A learned potential cooled each from a melt, at 10 K/ps from 1,900 to 700 K, at no pressure. r²SCAN relaxed the cells to zero pressure, though a cube keeps a shear stress of about 1 GPa, and aged them: it put a vacancy (neutral, and +2) or a proton at each O, or a hydride beside each metal atom, relaxed, undid that and relaxed again, and kept any form that was over 0.04 eV lower with no O–O or metal–metal bond. A wider search can still find lower ones. A sputtered or ALD film isn't made so, and its structure may differ.", "known_errors": "Against PySCF's r²SCAN with all electrons in 11 small molecules, the gradients at In, Ga and Zn were on average 10 to 12% too small with the usual potentials, and 2 to 4% with semicore ones, which free the next s and p shells. With either they were about 4% too small at O, and 3% too large at H. In four cells of amorphous InGaZnO₄, semicore potentials raised In's by 10%, Ga's by 9% and Zn's by 4%. No value here is corrected for that. In five defects' cells with the usual potentials, a cutoff of 600 eV or four k-points moved an element's in r²SCAN by under 1% on average. No larger cell was tried, and no second code has repeated a film.", "lab_check": "Against seven measured couplings of Zn, Ga and O in crystalline oxides and hydroxides, r²SCAN's median miss was 20%, which misses our bar of 15%, LAK's 20% and HSE06's 18%. r²SCAN's were 20 to 26% too small at three Ga, 43% at the one Zn, and up to 17% too large at three O. With semicore potentials, which we tried afterwards, its median miss was 18%. We found none at In or H, or in a film.", "series": "Quadrupole couplings: oxygen vacancies in amorphous In–Ga–Zn oxide (In:Ga:Zn = 3:2:1)", "cell": {"name": "cell 2, site 82", "atoms_with_no_defect": "In36 Ga24 Zn12 O102", "side_Å": 13.08, "film's_density_g/cm³": 6.15}, "charge": "+2", "metals_about_the_vacant_site_in_the_perfect_film": "In2Zn", "atoms_within_4_Å_of_the_defect_or_described_below,_by_their_numbers_in_this_cell,_xyz_in_Å": "the vacant site: 0.00 0.00 0.00; O 172: -0.28 -2.08 -0.11; In 3: -0.53 -1.18 -1.95; In 1: -1.07 -1.71 1.70; O 107: 2.29 1.33 -0.43; O 142: -0.95 0.15 2.55; Zn 67: -0.01 2.81 0.30; O 162: 1.26 -0.33 -2.52; Ga 57: 2.62 -0.25 -1.20; O 139: -1.76 2.25 0.53; O 87: -2.37 -0.20 -2.26; Ga 38: -2.17 1.45 2.13; O 166: 2.89 -1.86 -0.34; In 10: 1.36 -3.40 -0.17; O 72: 1.59 3.07 1.34; O 102: 3.13 -0.25 2.12; O 93: 0.41 3.52 -1.47", "nuclei": [{"nucleus": "¹⁷O of atom 142", "is": "the most changed O within 4 Å", "neighbours_(and_how_many_O_each_metal_has)": "Ga at 1.84 Å (4 O), Zn at 1.96 Å (4 O), In at 2.04 Å (4 O)", "from_the_defect_Å": 2.72, "in_the_perfect_film": "Ga at 1.81 Å (4 O), Zn at 1.92 Å (4 O), In at 2.07 Å (5 O)", "moved_from_there_Å": 0.26, "in_the_perfect_film_in_r²SCAN": {"C_Q_MHz": 3.9, "η": 0.65}, "C_Q_MHz": {"r²SCAN": 4.27, "LAK": 3.99, "HSE06": 4.43}, "η": {"r²SCAN": 0.57, "LAK": 0.55, "HSE06": 0.62}}, {"nucleus": "⁶⁷Zn of atom 67", "is": "the most changed metal within 4 Å", "neighbours": "O at 1.86, 1.93 and 1.95 Å; nearest metal Ga at 2.91 Å", "from_the_defect_Å": 2.83, "in_the_perfect_film": "O at 1.97, 2.01, 2.05, 2.06 and 2.47 Å; nearest metal In at 3.03 Å", "moved_from_there_Å": 0.82, "in_the_perfect_film_in_r²SCAN": {"C_Q_MHz": 13.9, "η": 0.52}, "C_Q_MHz": {"r²SCAN": 44.9, "LAK": 45.6, "HSE06": 45.9}, "η": {"r²SCAN": 0.46, "LAK": 0.45, "HSE06": 0.49}}], "other_atoms_within_4_Å": {"columns": "the atom (and its neighbours), its distance from the defect in Å, C_Q in MHz in the perfect film in r²SCAN, the same here in r²SCAN, LAK and HSE06, and η here in r²SCAN", "rows": ["O 172 (In3, was In4) 2.10 -2.23 5.11 4.62 5.46 0.45", "In 3 (5 O) 2.34 -256 214 210 224 0.87", "In 1 (4 O, was 5 O) 2.64 247 200 198 210 0.67", "O 107 (In2Ga, was In2GaZn) 2.68 4.42 -3.94 -3.71 -4.10 0.92", "O 162 (In2GaZn) 2.84 1.52 -2.42 -2.31 -2.54 0.83", "Ga 57 (4 O) 2.90 -22.4 -20.1 -20.2 -21.0 0.43", "O 139 (InGaZn) 2.91 5.21 4.85 4.45 5.01 0.11", "O 87 (InGa2) 3.28 3.55 4.45 4.19 4.58 0.23", "Ga 38 (4 O) 3.37 11.7 8.3 8.4 8.8 0.91", "O 166 (In2Ga2) 3.45 -2.85 -3.04 -2.85 -3.17 0.40", "In 10 (6 O) 3.66 157 -149 -147 -156 0.45", "O 72 (InGaZn) 3.71 -3.65 3.99 3.64 4.18 0.36", "O 102 (InGaZn) 3.79 -3.60 -3.54 -3.24 -3.75 0.57", "O 93 (InGaZn) 3.83 -5.20 -5.04 -4.70 -5.28 0.79"]}, "run_times": ["r²SCAN ground state, with core levels and field gradients, in VASP, 2 runs (173 to 174 atoms): 637 to 671 s each on 16 vCPUs (Intel Xeon).", "LAK ground state, with core levels and field gradients, in VASP (173 atoms): 854 s on 16 vCPUs (AMD EPYC).", "HSE06 ground state, with core levels and field gradients, in VASP (173 atoms): 3,178 s on 16 vCPUs (AMD EPYC)."]}